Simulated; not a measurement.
{"formula": "FeV2Se4", "space_group": "Cm", "property": "Bader charges", "method": {"name": "r²SCAN, with Bader's analysis of the density", "program": "our DFT code", "known_error": "In our tests on over 100 crystals, our DFT code's and VASP's mean charges of an element differed by 0.01 e in the median, and by about 0.3 e at most, in perchlorates, where our DFT code's match a calculation with all the electrons."}, "notes": ["Sites are numbered by element in the order of the structure's list, and are given only where an element's atoms differ by 0.05 e or more.", "A Bader charge is not an oxidation state: in a salt it's usually smaller, and in an alloy it also counts how the atoms share the space.", "Our own script averages the atoms' charges, and gives any maximum of the density on a bond between two like atoms of a non-metal or metalloid to those atoms.", "The remaining notes are on the crystal's structure and ground state.", "r²SCAN's large moments can open a gap in a chalcogenide or pnictide of Fe, Co or Ni that is really a metal, as FeSe is, though a real gap may also be over twice as wide.", "r²SCAN can choose the wrong magnetic order, or give one to a crystal that really has none."], "values": {"mean_charges_e": {"Fe": 1.02, "V": 1.35, "Se": -0.93}, "charges_of_unlike_sites_e": {"Se1": -0.9, "Se2": -0.88, "Se3": -0.95, "Se4": -0.97}, "mean_basin_volumes_Å3": {"Fe": 11.2, "V": 10.7, "Se": 25.5}}, "structure": {"cell": {"a": 13.192, "b": 3.611, "c": 6.336, "beta": 116.96}, "sites": [["Fe", "2a", 0, 0, 0], ["V", "2a", 0.2584, 0, 0.3253], ["V", "2a", 0.516, 0, 0.6212], ["Se", "2a", 0.1473, 0, 0.8687], ["Se", "2a", 0.3701, 0, 0.7665], ["Se", "2a", 0.6212, 0, 0.3417], ["Se", "2a", 0.8952, 0, 0.3003]], "relaxed_in": "r²SCAN", "starting_structure": "a calculated one from the Materials Project"}, "ground_state": {"method": "r²SCAN", "program": "our DFT code", "energy_above_hull_meV_per_atom": 25, "magnetic_order": "ferrimagnetic"}, "run_times": {"this_property": ["Our DFT code, r²SCAN single point with Bader charges (7 atoms, 432 k-points, spin-polarised): 52 s on 16 vCPUs (AMD EPYC)."]}}